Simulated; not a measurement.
{"formula": "ScPd2Si2", "space_group": "Cmc2_1", "property": "relaxed structure and formation energy", "method": {"name": "r²SCAN", "program": "dft", "known_error": "On alloys and other crystals with few anions or none in our tests, it missed measured formation enthalpies by 0.05 eV per atom and volumes by 1.5% on average. Its competing phases and elements may have used any of our builds. Put on one zero, their energies agreed within 0.13 meV per atom in nine of ten, but about one magnetic run in fifty ended in another state."}, "notes": ["A learned potential took the relaxation's first steps, and DFT finished it. No distortion of lower symmetry was looked for, except any that an order of spins or orbitals brings, so the crystal may be unstable against one.", "The hull is built from a list of measured and predicted phases of these elements, in the same method. Most of those were relaxed by a learned potential and then loosely by DFT, which in a few left the potential's cell as it was.", "In our tests the cohesive energies of 22 transition metals missed by 0.4 eV per atom on average, and a compound carries its elements' errors in proportion.", "The states at the Fermi level are averaged over about 0.1 eV.", "A label such as Pd1 counts that element's sites, in the structure's order.", "The formation energy is relative to hcp Sc (ferromagnetic in r²SCAN, unlike the real metal; the moments lower that metal by about 40 meV per Sc atom), fcc Pd (ferromagnetic in r²SCAN, unlike the real metal; the moments lower that metal by about 10 meV per Pd atom) and diamond Si."], "structure": {"cell": {"a": 3.842, "b": 11.385, "c": 7.317}, "sites": [["Sc", "4a", 0, 0.087, 0], ["Pd", "4a", 0, 0.1902, 0.3829], ["Pd", "4a", 0, 0.3873, 0.144], ["Si", "4a", 0, 0.2475, 0.6922], ["Si", "4a", 0, 0.4407, 0.8154]], "relaxed_in": "r²SCAN", "before_relaxation": {"source": "a calculated one from the Alexandria database", "space_group": "Cmc2_1", "cell": {"a": 3.872, "b": 11.427, "c": 7.36}, "sites": [["Sc", "4a", 0, 0.0869, 0], ["Pd", "4a", 0, 0.1893, 0.3832], ["Pd", "4a", 0, 0.3864, 0.1444], ["Si", "4a", 0, 0.2477, 0.6928], ["Si", "4a", 0, 0.4414, 0.8156]]}}, "values": {"formation_energy_eV_per_atom": -0.822, "energy_above_hull_meV_per_atom": 23, "cohesive_energy_eV_per_atom": 5.14, "band_gap_eV": 0.0, "states_at_fermi_level_per_eV_per_atom": 0.46, "unenhanced_sommerfeld_coefficient_mJ_per_K2_per_mol_of_atoms": 1.08, "density_g_per_cm3": 6.52, "volume_Å3_per_atom": 16.0, "magnetic_order": "none", "dimensions_of_bonding": 3, "is_polar": true, "nearest_neighbours_Å": {"Pd–Si": 2.33, "Sc–Si": 2.88}, "neighbours": {"Sc": "7 Si at 2.88 to 3.04 Å and 8 Pd at 3.04 to 3.30 Å", "Pd1": "5 Si (1 at 2.36 and 4 at 2.48 Å), 3 Pd (1 at 2.84 and 2 at 2.85 Å) and 4 Sc (1 at 3.04, 1 at 3.27 and 2 at 3.30 Å)", "Pd2": "4 Si (1 at 2.33 and 3 at 2.48 Å), 3 Pd (1 at 2.84 and 2 at 2.85 Å) and 4 Sc (2 at 3.16 and 2 at 3.25 Å)", "Si1": "5 Pd (1 at 2.36 and 4 at 2.48 Å), 1 Si at 2.38 Å and 3 Sc (1 at 2.90 and 2 at 3.04 Å)", "Si2": "4 Pd (1 at 2.33 and 3 at 2.48 Å), 1 Si at 2.38 Å and 4 Sc (2 at 2.88 and 2 at 3.02 Å)"}, "shortest_distances_of_other_pairs_Å": {"Sc–Sc": 3.84}, "lowest_mixture_of_other_formulas": [{"formula": "ScPd6Si4", "space_group": "P-6m2", "share_of_atoms": 0.508, "formation_energy_eV_per_atom": -0.755, "structure_is_from": "Alexandria"}, {"formula": "Sc5Pd4Si6", "space_group": "Immm", "share_of_atoms": 0.462, "formation_energy_eV_per_atom": -0.992}, {"formula": "Si", "share_of_atoms": 0.031}], "energy_above_that_mixture_meV_per_atom": 19}, "notes_on_the_results": {"notes": ["The crystal lies 23 meV per atom above another structure of this formula, one built by analogy with a form of LuPd₂Si₂, in space group I4/mmm. That structure has a formation energy of −0.845 eV per atom and 16.0 Å³ per atom, and is listed with 5 atoms in its primitive cell. On its own mesh of k-points, that structure's gap is zero in r²SCAN.", "No lower state came from starting with parallel or opposed spins."]}, "run_times": {"relaxation_and_ground_state": ["The learned potential PET-MAD, first guess at the structure, which DFT may not use (10 atoms): 13 s on 4 vCPUs (AMD EPYC).", "r²SCAN single point, 8 runs (10 atoms): from 13 s (216 k-points, light settings) to 29 s (540 k-points) on 4 vCPUs, summing to 2.5 min.", "r²SCAN single point, 5 runs (spin-polarised, light settings): from 10 s (10 atoms, 216 k-points) to 75 s (20 atoms, 150 k-points) on 16 vCPUs, summing to 2.4 min.", "r²SCAN relaxation (10 atoms, 240 k-points, 6 steps): 18 s on 16 vCPUs (Intel Xeon).", "r²SCAN single point with band energies (10 atoms, 300 k-points, bands at 244 k-points): 17 s on 16 vCPUs (AMD EPYC).", "Together these used 58 vCPU-minutes."]}}